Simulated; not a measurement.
{"defect": "a dangling bond on N, backed by three Ga", "passivant": "O in place of the N", "place": "1.1 Å into the Al₀.₂₅Ga₀.₇₅N from interface 2, the N face, (000-1), of Al₀.₂₅Ga₀.₇₅N under SiO₂", "stack": "SiO₂ on the polar faces of Al₀.₂₅Ga₀.₇₅N", "series": ["one dangling bond's passivants (at H173, a dangling bond on N, backed by three Ga) in a stack of SiO₂ on the polar faces of Al₀.₂₅Ga₀.₇₅N, by the passivant", "O in place of the N on the dangling bonds in a stack of SiO₂ on the polar faces of Al₀.₂₅Ga₀.₇₅N"], "model": "The clean cell has 266 atoms and is 11.5 × 11.5 Å in the plane. It repeats 12 Å of Al₀.₂₅Ga₀.₇₅N and 13 Å of amorphous SiO₂, with no vacuum. In the plane the Al₀.₂₅Ga₀.₇₅N has r²SCAN's lattice constant of GaN (a = 3.184 Å). About a quarter of each plane's cations are Al, at random, but its band edges are an ordered alloy's. The film is one small, fully bonded network of about 2.3 g/cm³, which stands in for the glass. Interface 1 has nine Ga–O and three Al–O bonds to the film. Interface 2 has seven N–Si and four N–Ga bonds to the film, with four Ga atoms in the film beside it. Both faces' bonding was chosen by counting electrons, to fill every bond and to offset the crystal's polarisation. The cell has one threefold Al atom and three threefold O atoms. The cell began with the bonds of a model of SiO₂ on the polar faces of GaN. That is one of 48 networks that were annealed by switching bonds under a model of springs, with six H atoms on chosen sorts of site. The learned potential PET-MAD relaxed the lowest, and r²SCAN chose among eight for a low energy, a clean gap, a small field in the channel and a usual density. The cell was aged until 47 anneals and pushes with PET-MAD proposed nothing that r²SCAN put 0.01 eV lower. r²SCAN then relaxed its atoms and its period. A real interface has many local structures, and this is only one.", "method": "Plane-wave PAW DFT in our DFT code, with waves that fade out about a cutoff of 510 eV and end at 561, the one k-point (¼, ¼, ¼) and 0.01 eV of Gaussian smearing. The meta-GGA r²SCAN and the screened hybrid HSE06 each relaxed all the atoms, at a fixed lattice. The learned potential PET-MAD, which knows no charge, relaxed 12 starts of the bare defect and 17 with the passivant, and proposed their forms. Rough neutral single points, and then the relaxed states' orbitals, suggested which charges could be stable with the Fermi level between about -0.9 and 5.3 eV on HSE06's scale below. No charge past ±4 was tried, nor past ±2 in a cell that differs from the clean one only by an O atom or an added H. r²SCAN relaxed the likeliest forms, and any that were built by rule, with the charge +1, 0 or −1 when bare and +2, +1 or 0 with the passivant. HSE06 relaxed the lowest of them, and further starts. Each charge's lowest state was then solved again with a free spin and a search for lower electronic states. A charge counts only if it stays at the defect, and its periodic images are removed by this study's own solution of Komsa and Pasquarello's model for layered dielectrics. The single points are only of the charges that HSE06 holds. So small a cell can't show a shallow level. A layer's band edges are calculated apart, in the same functional on a k-mesh, and lined up by the potential at its inner atoms. They are the bulk material's, and lack a thin layer's confinement, though a monolayer's are those of the lone sheet. A crystal's have r²SCAN's shift from spin–orbit coupling, which nothing else has, and a glass's lie in the tails of its bands. No energy has vibrations or temperature.", "known_errors": "Against 10 measured activation energies of H₂'s reaction with dangling bonds and of the H's loss, with zero-point terms, HSE06 was 0.35 eV off on average (16% of their size). That missed our marks, but beat predicting no change between like cases. The others' mean misses were: HISS 0.36 eV (17%), r²SCAN 0.39 eV (18%). At the Si and Ge of a channel, its barriers counted from H₂ in the gas were on average 0.33 eV too low (21%), and its energies to free an H atom 0.48 eV too high (18%). Some of the measured barriers count from H₂ dissolved in the oxide, which could move that first error by 0.1 eV (6%) either way. Those are all in Si, SiGe, SiC or SiO₂, and no other material's, passivant's or step's energy was checked. r²SCAN's anharmonic X–H stretches were on average 2.6% from 12 measured ones, some of them on free surfaces. That failed our check, as it did no better between like cases than predicting no change. Against 10 measured levels of dangling bonds at Si and SiC under SiO₂, HSE06 was 0.58 eV off on average (28% of the gap). That failed our check, as it did no better between like cases than predicting no change. On Si its +1/0 levels were on average 0.31 eV too low (28%), and its 0/−1 levels 0.13 eV too high (12%). On SiC those of a C adatom over a second-layer C, which may not be the measured centre, were 2.01 eV too high (62%). On the hollow site, which was tried afterwards, its +1/0 level was 0.43 eV too low (13%), and its 0/−1 level 0.92 eV too high (28%). Against 46 measured levels of main-group defects in bulk crystals, placed in the middle of such stacks' channels, HSE06 gave a value for 43, and was 0.13 eV off on average (7% of the gap). That missed our marks, but beat predicting no change between like cases. Against 24 measured levels of transition metals placed likewise, HSE06 was 0.18 eV off on average (13% of the gap). That passed our check. Against 9 measured levels in insulators, which are less surely assigned, HSE06 gave a value for 7, and was 0.54 eV off on average (8% of the insulator's calculated gap), mostly too low. That missed our marks, but beat predicting no change between like cases. Against 36 measured valence offsets at insulators, HSE06 was 0.73 eV off on average (36% of their size), mostly too low. That missed our marks, but beat predicting no change between like cases. HSE06's isotropic hyperfine couplings were a median of 22% from 9 measured ones. That missed our marks, but beat predicting no change between like cases. This stack's HSE06 barrier for holes from Al₀.₂₅Ga₀.₇₅N into amorphous SiO₂, at its (0001) face, is 2.27 eV (70%) under one laboratory's measurement. A 4×4 k-mesh moved r²SCAN's formation energies of seven defects by up to 0.03 eV (about 1%) in a stack on Si that is 12 Å wide, and a Si vacancy's by 0.18 eV (about 5%) in one of 11 Å. The search for forms had one round unless the method says two, and it can miss a lower one, above all in a glass. After one round, a harder search put some charge over 0.1 eV lower in r²SCAN in 18 of 70 random defects, by 0.55 eV on average (19% of those formation energies) and up to 1.3. After two, a third round did so in 8 of 50 others, by 0.47 eV on average (23% of those formation energies) and up to 1.0. A state with fewer than two unpaired electrons had our DFT code's light search for lower electronic states, and its standard one lowered none of 180 such states. In 139 defects, VASP's r²SCAN levels on the same structures differed by 0.02 eV on average (0.8% of the first layer's HSE06 gap). In 73 cases drawn at random, a wider search from another seed found a passivated form over 0.1 eV lower in r²SCAN for 21, by up to 3.44 eV (74% of its binding energy). In 69 cases, VASP's r²SCAN binding energy on the same structures differed by 0.03 eV on average (0.5%).", "notes": ["With the passivant: None of the other charges that were tried gave HSE06 a deep level in that range. This cell can't show a shallow level."], "conventions": "Edges, levels and orbitals count from each functional's own valence edge of Al₀.₂₅Ga₀.₇₅N, where that layer comes nearest to the bare defect. A built-in field makes that edge vary with depth, which moves any energy that changes the charge. A binding energy is what it takes to remove the passivant, and a reaction energy is negative where passivation gives energy off. An energy at an edge or at mid-gap has the Fermi level there in Al₀.₂₅Ga₀.₇₅N, and each defect in its lowest held charge. Atoms keep their numbers in the clean stack, added ones follow those, and z runs across the layers. Each near atom is at its periodic image nearest the defect, so a bond may cross the cell's edge. An IAO charge is an atom's charge in our DFT code's intrinsic atomic orbitals.", "band_edges_eV": {"HSE06": {"Al₀.₂₅Ga₀.₇₅N": {"valence": 0.0, "conduction": 3.72}, "amorphous SiO₂": {"valence": -0.88, "conduction": 6.59}}, "HISS": {"Al₀.₂₅Ga₀.₇₅N": {"valence": 0.0, "conduction": 4.6}, "amorphous SiO₂": {"valence": -1.09, "conduction": 7.45}}, "TASK": {"Al₀.₂₅Ga₀.₇₅N": {"valence": 0.0, "conduction": 3.68}, "amorphous SiO₂": {"valence": -0.72, "conduction": 7.78}}, "r²SCAN": {"Al₀.₂₅Ga₀.₇₅N": {"valence": 0.0, "conduction": 2.9}, "amorphous SiO₂": {"valence": -0.59, "conduction": 5.77}}, "G₀W₀ from HSE06, in the bulk crystal, on HSE06's scale, with no like correction to the defect's levels": {"known_error": "G₀W₀'s edges aren't shown to be better than the hybrids'. It has no vertex terms or vibrations, its gap of Si is 1.41 eV, or 26% over the 1.12 measured at room temperature, and a start from r²SCAN made seven crystals' gaps 6 to 15% narrower.", "Al₀.₂₅Ga₀.₇₅N": {"valence": -0.83, "conduction": 3.65}}}, "reaction_energy_at_mid-gap_eV": {"exchanging atoms with O₂ molecules and N₂ molecules": {"HSE06": -4.37, "HISS": -4.43, "r²SCAN": -4.26}}, "effect on the gap of Al₀.₂₅Ga₀.₇₅N": {"bare, it has a deep level in the gap; with the passivant, it is neutral across the gap": ["HSE06", "HISS", "r²SCAN"]}, "lowest_held_charges_as_the_Fermi_level_rises_through_that_gap": {"bare": {"HSE06": ["0", "−1"], "HISS": ["0", "−1"], "TASK": ["0", "−1"], "r²SCAN": ["0", "−1"]}, "passivated": {"HSE06": ["0"], "HISS": ["0"], "r²SCAN": ["0"]}}, "charge_transition_levels_eV": {"bare": {"0/−1": {"HSE06": 1.94, "HISS": 2.39, "TASK": 1.45, "r²SCAN": 1.42}}, "passivated": "No deep level was found."}, "agreement_of_the_functionals": {"all_give_the_reaction_with_the_elements_one_sign": true, "all_give_one_effect_on_the_gap": true}, "bare_at_mid-gap_in_HSE06": [{"charge": "0", "net_spin_moment_mu_B": 1, "atoms": [{"atom": "N7", "bonds_angstrom": {"Ga19": 1.911, "Ga25": 1.915, "Ga20": 1.917}, "bond_angles_degrees": [116.5, 116.8, 117.4], "iao_charge": -0.56, "iao_charge_in_the_clean_stack": -0.82}], "largest_move_of_a_host_atom_angstrom": {"within 5 Å": 0.2, "beyond": 0.02}, "hirshfeld_spins": {"N7": 0.76}, "hyperfine_couplings_MHz": [{"atom": "N7", "isotope": "N-14", "isotropic": 36.9, "principal_values": [-3.0, -3.0, 116.8]}, {"atom": "Ga25", "isotope": "Ga-69", "isotropic": -106.7, "principal_values": [-108.0, -107.7, -104.4]}, {"atom": "Ga20", "isotope": "Ga-69", "isotropic": -101.6, "principal_values": [-103.3, -102.7, -99.0]}, {"atom": "N40", "isotope": "N-14", "isotropic": 5.7, "principal_values": [3.2, 3.2, 10.8]}], "localised_orbitals": [{"eV": 2.51, "spin": "down", "filling": 0.0, "share_on_the_near_atoms": 0.93, "largest_shares": {"N7": 0.69}}], "included_correction_for_periodic_images_eV": 0.0}], "passivated_in_HSE06": [{"charge": "0", "net_spin_moment_mu_B": 0, "atoms": [{"atom": "O267", "bonds_angstrom": {"Ga20": 1.887, "Ga25": 1.889, "Ga19": 1.89}, "bond_angles_degrees": [115.6, 116.5, 116.6], "iao_charge": -0.73}], "new_bonds_angstrom": {"Ga19–O267": 1.89, "Ga20–O267": 1.89, "Ga25–O267": 1.89}, "largest_move_of_a_host_atom_angstrom": {"within 5 Å": 0.05, "beyond": 0.04}, "included_correction_for_periodic_images_eV": 0.0, "near_atoms_angstrom": {"O267": [0.0, 0.0, 0.0], "Ga20": [-1.32, 1.26, 0.47], "Ga25": [1.79, 0.48, 0.37], "Ga19": [-0.43, -1.82, 0.28], "Ga52": [-0.01, -0.05, 2.89], "N34": [-0.45, -1.83, 2.24], "N40": [1.76, 0.49, 2.31], "O159": [0.11, -1.84, -2.37], "N35": [-1.32, 1.3, 2.37], "N8": [-0.98, 2.95, -0.31], "N10": [2.17, 2.22, -0.38], "N4": [-3.08, 0.76, -0.11], "O171": [-1.71, 0.64, -2.62], "N12": [-2.15, -2.31, -0.47], "N14": [1.0, -3.05, -0.2], "N9": [3.13, -0.78, -0.13], "H176": [-2.96, 0.79, -1.12]}}], "charges_tried_and_not_held_with_the_passivant": {"HSE06": {"+2": "the charge or a change of bonds went elsewhere in the stack", "+1": "an electron lay in the stack's own empty states, wholly or in part"}, "r²SCAN": {"+2": "a hole lay in the stack's own filled states, wholly or in part", "+1": "a hole lay in the stack's own filled states, wholly or in part"}}, "run_times": ["r²SCAN relaxation in our DFT code, 7 runs (265 to 266 atoms): 43 to 222 s each on 16 vCPUs (AMD EPYC).", "search of the defect's forms with the learned potential PET-MAD, 2 runs (265 atoms): 146 to 159 s each on 16 vCPUs (AMD EPYC, Intel Xeon).", "r²SCAN single point with a search for lower states in our DFT code, 5 runs (265 to 266 atoms): 122 to 523 s each on 16 vCPUs (AMD EPYC).", "r²SCAN rough single points on the proposed forms in our DFT code, 3 runs (265 atoms): 23 to 98 s each on 16 vCPUs (AMD EPYC).", "HSE06 relaxation in our DFT code, 4 runs (265 to 266 atoms): 17 to 98 s each on one H100.", "HSE06 single point with a search for lower states in our DFT code, 4 runs (265 to 266 atoms): 35 to 53 s each on one H200.", "HSE06 relaxation in our DFT code, 3 runs (265 atoms): 17 to 28 s each on one H200.", "HISS single point with a search for lower states in our DFT code, 2 runs (265 atoms): 50 to 57 s each on one H200.", "HISS single point with a search for lower states in our DFT code, 2 runs (265 to 266 atoms): 53 to 73 s each on one H100.", "TASK single point with a search for lower states in our DFT code, 3 runs (265 to 266 atoms): 122 to 222 s each on 16 vCPUs (AMD EPYC).", "r²SCAN relaxation in our DFT code, 5 runs (265 atoms): 11 to 21 s each on one H100.", "r²SCAN single point with a search for lower states in our DFT code (265 atoms): 13 s on one H100.", "HSE06 single point with a search for lower states in our DFT code (265 atoms): 37 s on one H100."]}